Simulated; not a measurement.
{"formula": "Na2TlTiCl6", "space_group": "P1", "property": "magnetic ground state among collinear orders", "method": {"name": "r²SCAN+U+rVV10 (U = 1.4 eV on Ti)", "program": "dft", "known_error": "On oxides and halides with a U in our tests, it told rightly whether a magnet has a net moment or is an antiferromagnet in 158 of 184, missed measured ordered moments by 0.3 μB on average, and gave an order to 10 of 11 that really have none. Its competing phases and elements may have used any of our builds. Put on one zero, their energies agreed within 0.13 meV per atom in nine of ten, but about one magnetic run in fifty ended in another state."}, "notes": ["The moments are spins alone, and a site's is that within a sphere whose radius is about 0.4 of its atom's shortest bond.", "The values with spin–orbit coupling rest on a further run, with no atom moved and the spins started along c. All the others leave it out.", "In our tests on five chlorides and bromides, the gap in r²SCAN with a U was up to 1.5 eV too narrow.", "A U can give moments to a compound with one d electron that really has none, as it does the metal SrVO₃, and VO₂, whose ions really pair.", "With a U, an order of the d orbitals can distort a crystal far more than it really does."], "caution": "Some of these results are doubtful; see the notes after them.", "structure": {"cell": {"a": 6.826, "b": 6.893, "c": 7.434, "alpha": 90.52, "beta": 117.07, "gamma": 119.41}, "sites": [["Na", "1a", 0, 0, 0], ["Na", "1a", 0.047, 0.5278, 0.5693], ["Tl", "1a", 0.4288, 0.7124, 0.148], ["Ti", "1a", 0.3871, 0.1931, 0.5771], ["Cl", "1a", 0.1706, 0.361, 0.335], ["Cl", "1a", 0.2247, 0.2594, 0.7894], ["Cl", "1a", 0.5287, 0.1678, 0.3349], ["Cl", "1a", 0.5314, 0.9745, 0.7918], ["Cl", "1a", 0.8192, 0.567, 0.7872], ["Cl", "1a", 0.9742, 0.8112, 0.3339]], "relaxed_in": "r²SCAN+U+rVV10 (U = 1.4 eV on Ti)", "starting_structure": "a calculated one from the Alexandria database"}, "values": {"magnetic_order": "ferromagnetic", "kind_of_order_is_decided_in_this_method": false, "net_moment_μB_per_formula_unit": 1.0, "magnetisation_T": 0.045, "site_moments_μB": {"Ti": 0.84}, "with_spin_orbit": {"sizes_of_spin_moments_μB": {"Ti": 0.84}, "net_spin_moment_μB_per_formula_unit": 1.0}, "without_it_on_the_same_k_points": {"sizes_of_spin_moments_μB": {"Ti": 0.84}, "net_spin_moment_μB_per_formula_unit": 1.0}, "list_of_orders": [{"order": "parallel spins", "energy_meV_per_magnetic_atom": 0}, {"order": "spins opposed in all of the Ti–Ti pairs at 6.83 Å, none at 6.89 Å and all at 7.43 Å", "energy_meV_per_magnetic_atom": 0.0}, {"order": "spins opposed in all of the Ti–Ti pairs at 6.83 Å, none at 6.89 Å and none at 7.43 Å", "energy_meV_per_magnetic_atom": 0.0}, {"order": "spins opposed in none of the Ti–Ti pairs at 6.83 Å, none at 6.89 Å and all at 7.43 Å", "energy_meV_per_magnetic_atom": 0.1}]}, "ground_state": {"method": "r²SCAN+U+rVV10", "program": "dft", "energy_above_hull_meV_per_atom": 40}, "notes_on_the_results": {"notes": ["By their coarse meshes of k-points, the list's energies can be several meV off.", "The lowest orders that were compared lie within 1 meV per magnetic atom of each other, so in this method the crystal would order only below about 10 K, if at all, unless other pairs of spins couple more strongly.", "The crystal's relaxation began in space group R3 with 10 atoms in the primitive cell, and didn't keep that symmetry.", "The magnetic order is undecided, since the lowest states are too close to rank with confidence. One of them has opposed spins and no net moment, and the values are for another.", "This is the lowest state found from nine collinear starts. The list's distances and energies, per Ti, are from rougher runs with fewer k-points, on the structure relaxed from parallel spins. With the full k-points, and relaxed only where that promised a gain, the best other state lies within 0.1 meV per Ti of it. The gap depends on the order: in r²SCAN+U+rVV10 and on the same k-points, another state, with opposed spins and no net moment, has a gap that is 0.12 eV wider. The list leaves out further states, from +0.1 up.", "The electrons with a U may settle in several states, and this is the lowest that a search found in this cell. The orbitals with a U have less symmetry than the starting structure, and the atoms were free to follow. A run that starts from free atoms' orbitals, with high parallel spins, ends instead in another insulating state. That lies 2 meV per atom above the lowest state that a search of the orbitals finds, with both on a starting guess that a learned potential had relaxed and DFT hadn't."]}}